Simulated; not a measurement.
{"material": "AlN with B on 16.7% of the cation sites, as a (0001) film at 0% biaxial strain", "wanted": "its permittivity, stiffness and piezoelectric constants", "series": ["AlN with 8 X on cation sites, in a cell of 48 formula units, as a film at 0% strain: the element X changes", "AlN with n B on cation sites, in a cell of 48 formula units, as a film at 0% strain: the number n changes", "Wurtzites with 8 B on cation sites, in a cell of 48 formula units, as a film at 0% strain: the host changes", "AlN with 8 B on cation sites, in a cell of 48 formula units, as a film: the strain changes"], "method": "Plane-wave PAW DFT in our DFT code, at 0 K, in a neutral periodic cell of 48 formula units, Al40B8N48, with a smooth cutoff centred at 570 eV (510 in HSE06). Structures were searched with the learned potential PET-MAD, and relaxed on the forces of r²SCAN+rVV10. The cations are in one fixed quasi-random arrangement. The film is a bulk cell with no surfaces, whose plane is held at this strain from the same composition's stress-free wurtzite phase (positive is tensile). Its height is free. Values in r²SCAN, PBEsol and LDA are each relaxed again in that functional, on its own lattice. Gaps are between the last filled and the first empty level on four k-points that include Γ, after a search for lower electronic states, and HSE06's are on the r²SCAN+rVV10 structures. Optical permittivities and Born charges are by perturbation theory, on k-points that our DFT code refines. The ions' harmonic response, the stiffness and the Berry phases are by finite differences on the k-point (¼, ¼, ¼).", "definitions": "Permittivities are relative and at fixed strain, stiffnesses are at fixed field, and piezoelectric constants are the proper ones. All are those of one domain, with no part from moving walls, hopping defects or a change of phase. Axis 3 is c, from a cation to the anion that it bonds along c, and the tensors are averaged about it. d33f = e33/C33 and e31f = e31 − e33·C13/C33 are a clamped film's, kt² = e33²/(e33² + ε₀·ε33·C33), and the sound speed is the longitudinal one at open circuit. Stiffnesses are the slopes of the stress in the strained state, and C13 is that of σ3. The effective polar frequency is that at which one vibration with all the Born charges' strength would give the ions' part of the permittivity. The shifts are means along axis 3, for a field or a strain along it, and linearity is tested only there. Coordinations are Hoppe's effective ones.", "known_errors": ["Mean errors of r²SCAN+rVV10 against measurements at room temperature, with marks that were set beforehand: undoped wurtzites' stiffness, 5% on 15 values (mark 10%); undoped wurtzites' piezoelectric constants, 17% on 6 values (mark 20%); undoped wurtzites' static permittivity, 8% on 5 values (mark 15%); AlScN's stiffness, 5% on 14 values (mark 10%) and 8% on 6 changes with doping (mark 50%); AlScN's piezoelectric constants e, 10% on 11 values (mark 20%) and 22% on 2 changes with doping (mark 50%); AlScN's piezoelectric constants d, 13% on 7 values (mark 30%); d33 in wurtzite alloys other than AlScN, 57% on 4 values (mark 30%), which misses; their gain in d33, 37% on 6 changes with doping (mark 50%); AlN alloys' coupling, 36% on 7 values (mark 30%) and 65% on 2 changes with doping (mark 50%), which misses; AlN alloys' sound speed, 6% on 5 values (mark 7%) and 20% on 3 changes with doping (mark 50%); AlN alloys' static permittivity, 19% on 8 values (mark 20%); wurtzites' optical permittivity, 12% on 11 values (mark 10%) and 37% on 5 changes with doping (mark 50%), which misses.", "For AlN and its alloys alone, the sizes were off by these amounts: static permittivity −35 to +15% (9 values); constants e −13 to +24% (14 values); constants d −22 to +28% (9 values); coupling −4 to +94% (7 values); stiffness −16 to +14% (19 values); optical permittivity −6 to −3% (3 values).", "Most alloys' measured values are films' or resonators', and laboratories differ by up to about half, so that error may not all be the method's. Strained films, GaN's piezoelectric constants and hosts other than AlN, GaN and ZnO weren't checked against measurements.", "Against denser k-meshes, in three alloys, the semilocal permittivities, stiffnesses and e33 moved by 0.2% at most, and the shears' e by under 2%.", "In 8 polar cells VASP, along our DFT code's patterns of shifts, differed on average by 12.6% in the ions' part of ε33, 1.2% in e33 and 0.3% in C33.", "In 12 nitride alloys, the standard deviation between two or three quasi-random arrangements was 0 to 8% in e33, 1 to 12% in d33f and 0 to 5% in ε33."], "phases": {"wurtzite": {"static_permittivity_33": {"r²SCAN+rVV10": 10.05, "r²SCAN": 10.12, "PBEsol": 10.5, "LDA": 10.17}, "static_permittivity_11": {"r²SCAN+rVV10": 8.67, "r²SCAN": 8.73, "PBEsol": 8.98, "LDA": 8.72}, "optical_permittivity_33": {"r²SCAN+rVV10": 4.52, "r²SCAN": 4.5, "PBEsol": 4.9, "LDA": 4.8}, "optical_permittivity_11": {"r²SCAN+rVV10": 4.34, "r²SCAN": 4.32, "PBEsol": 4.69, "LDA": 4.6}, "e33_C_per_m2": {"r²SCAN+rVV10": 1.18, "r²SCAN": 1.11, "PBEsol": 1.37, "LDA": 1.45}, "e31_C_per_m2": {"r²SCAN+rVV10": -0.46, "r²SCAN": -0.43, "PBEsol": -0.55, "LDA": -0.58}, "e15_C_per_m2": {"r²SCAN+rVV10": -0.13, "r²SCAN": -0.11, "PBEsol": -0.22, "LDA": -0.24}, "d33f_pm_per_V": {"r²SCAN+rVV10": 2.93, "r²SCAN": 2.76, "PBEsol": 3.61, "LDA": 3.64}, "e31f_C_per_m2": {"r²SCAN+rVV10": -0.81, "r²SCAN": -0.75, "PBEsol": -0.97, "LDA": -1.03}, "thickness_coupling_kt2_percent": {"r²SCAN+rVV10": 3.7, "r²SCAN": 3.3, "PBEsol": 5.1, "LDA": 5.5}, "C33_GPa": {"r²SCAN+rVV10": 404, "r²SCAN": 401, "PBEsol": 380, "LDA": 399}, "C11_GPa": {"r²SCAN+rVV10": 438, "r²SCAN": 436, "PBEsol": 411, "LDA": 431}, "C12_GPa": {"r²SCAN+rVV10": 148, "r²SCAN": 145, "PBEsol": 144, "LDA": 152}, "C13_GPa": {"r²SCAN+rVV10": 120, "r²SCAN": 118, "PBEsol": 118, "LDA": 124}, "C44_GPa": {"r²SCAN+rVV10": 133, "r²SCAN": 133, "PBEsol": 123, "LDA": 128}, "sound_speed_along_c_km_per_s": {"r²SCAN+rVV10": 11.23, "r²SCAN": 11.19, "PBEsol": 11.0, "LDA": 11.17}, "gap_eV": {"r²SCAN+rVV10": 4.99, "r²SCAN": 5.0, "PBEsol": 4.23, "LDA": 4.48, "HSE06": 5.76}, "lattice_constants_A": {"r²SCAN+rVV10": [3.018, 4.842], "r²SCAN": [3.022, 4.849], "PBEsol": [3.025, 4.849], "LDA": [3.002, 4.811]}, "what_explains_them_in_r²SCAN+rVV10": {"c_over_a": 1.604, "mean_u": 0.3813, "least_and_most_buckling_of_a_column_A": [0.5, 0.78], "volume_per_cation_site_A3": 19.1, "density_g_per_cm3": 3.329, "by_element": {"Al": {"coordination": 4.0, "bond_A": 1.877, "bader_charge_e": 2.5, "born_charge_11_33_e": [2.54, 2.72], "shift_against_N_pm_per_MV_per_cm": 0.22, "shift_against_N_pm_per_percent_of_strain": 0.94}, "B": {"coordination": 3.9, "bond_A": 1.649, "bader_charge_e": 2.19, "born_charge_11_33_e": [2.31, 2.32], "shift_against_N_pm_per_MV_per_cm": 0.23, "shift_against_N_pm_per_percent_of_strain": -0.43}, "N": {"coordination": 3.7, "bond_A": 1.814, "bader_charge_e": -2.45, "born_charge_11_33_e": [-2.5, -2.65]}}, "mean_stress_in_the_plane_GPa": 0.0, "effective_polar_frequency_11_33_per_cm": [660, 616], "ions'_part_of_the_permittivity_33": {"linear": 5.54, "between fields of ±1 MV/cm": 5.54}, "with_the_ions_clamped": {"e33_C_per_m2": -0.47, "C33_GPa": 517}, "ions'_part_of_e33_C_per_m2": {"linear": 1.66, "between strains of ±0.5%": 1.65}}}}, "changes": {"from": "AlN with B on 16.7% of the cation sites, stress-free", "the wurtzite phase's static permittivity along c": {"r²SCAN+rVV10": 0.0, "r²SCAN": 0.0, "PBEsol": 0.0, "LDA": 0.0, "methods_agree_on_the_sign": "too close to tell"}, "the wurtzite phase's e33, in C/m²": {"r²SCAN+rVV10": 0.0, "r²SCAN": 0.0, "PBEsol": 0.0, "LDA": 0.0, "methods_agree_on_the_sign": "too close to tell"}, "the wurtzite phase's d33 with its plane clamped, in pm/V": {"r²SCAN+rVV10": 0.01, "r²SCAN": 0.0, "PBEsol": 0.0, "LDA": 0.0, "methods_agree_on_the_sign": "too close to tell"}, "the wurtzite phase's thickness coupling kt², in %": {"r²SCAN+rVV10": 0.0, "r²SCAN": 0.0, "PBEsol": 0.0, "LDA": 0.0, "methods_agree_on_the_sign": "too close to tell"}, "the wurtzite phase's C33, in GPa": {"r²SCAN+rVV10": 0, "r²SCAN": 0, "PBEsol": 0, "LDA": 0, "methods_agree_on_the_sign": "too close to tell"}}, "r²SCAN+rVV10_structure_of_the_wurtzite_phase": {"cell_A": [[9.055, 0.0, 0.0], [0.0, 10.456, 0.0], [0.0, 0.0, 9.685]], "fractional_positions": {"Al": "0.9982 0.9982 0.0006; 0.1685 0.2527 0.0001; 0.9991 0.1718 0.2500; 0.1710 0.4237 0.2542; 0.0046 0.9995 0.5002; 0.1726 0.2498 0.5011; 0.9998 0.1663 0.7510; 0.1745 0.4241 0.7437; 0.9949 0.4981 0.0051; 0.1752 0.7462 0.9987; 0.9966 0.6639 0.2503; 0.1754 0.9117 0.2560; 0.0038 0.5020 0.4960; 0.1799 0.7431 0.4989; 0.0024 0.6661 0.7512; 0.1745 0.9104 0.7433; 0.3389 0.0000 0.9995; 0.4995 0.2504 0.9934; 0.3361 0.1641 0.2544; 0.4987 0.4283 0.2526; 0.4936 0.2546 0.5046; 0.3344 0.1702 0.7450; 0.3376 0.5056 0.9895; 0.5014 0.7481 0.0039; 0.4990 0.9098 0.2493; 0.4916 0.7450 0.4921; 0.4977 0.9132 0.7489; 0.8304 0.2493 0.0056; 0.6633 0.1735 0.2441; 0.6575 0.0032 0.4991; 0.8314 0.2523 0.4945; 0.6628 0.1687 0.7545; 0.8267 0.4156 0.7491; 0.6665 0.5000 0.0050; 0.8234 0.7513 0.0054; 0.8259 0.9154 0.2462; 0.6584 0.5001 0.4934; 0.8299 0.7515 0.4960; 0.6551 0.6604 0.7496; 0.8258 0.9172 0.7548", "B": "0.3355 0.9983 0.5040; 0.5016 0.4230 0.7463; 0.3397 0.6552 0.2547; 0.3391 0.5019 0.4974; 0.3407 0.6640 0.7459; 0.6647 0.0000 0.0044; 0.8337 0.4226 0.2578; 0.6682 0.6597 0.2584", "N": "0.0020 0.9958 0.1949; 0.1708 0.2540 0.1946; 0.0022 0.1690 0.4416; 0.1890 0.4256 0.4503; 0.0001 0.9945 0.6942; 0.1659 0.2534 0.6919; 0.9992 0.1672 0.9454; 0.1667 0.4213 0.9398; 0.9832 0.4908 0.2020; 0.1886 0.7371 0.1976; 0.0029 0.6724 0.4419; 0.1879 0.9208 0.4518; 0.9958 0.4995 0.6883; 0.1884 0.7342 0.6937; 0.9972 0.6699 0.9479; 0.1699 0.9147 0.9382; 0.3357 0.9984 0.1888; 0.4956 0.2606 0.1876; 0.3353 0.1475 0.4501; 0.4775 0.4245 0.4441; 0.3366 0.0021 0.6730; 0.4989 0.2727 0.6985; 0.3325 0.1654 0.9368; 0.5021 0.4180 0.9197; 0.3347 0.5191 0.1865; 0.5000 0.7290 0.2036; 0.3353 0.6443 0.4254; 0.4809 0.9214 0.4452; 0.3508 0.5106 0.6836; 0.4818 0.7409 0.6893; 0.3392 0.6689 0.9150; 0.5179 0.9223 0.9474; 0.6628 0.0025 0.1739; 0.8309 0.2722 0.1995; 0.6601 0.1710 0.4375; 0.8326 0.4203 0.4241; 0.6612 0.0020 0.6892; 0.8310 0.2486 0.6885; 0.6662 0.1488 0.9504; 0.8295 0.4145 0.9400; 0.6812 0.5083 0.2052; 0.8111 0.7402 0.1999; 0.6644 0.6674 0.4237; 0.8291 0.9209 0.4389; 0.6487 0.4908 0.6893; 0.8271 0.7475 0.6908; 0.6644 0.6641 0.9397; 0.8137 0.9249 0.9514"}}, "run_times": ["one phase's search with PET-MAD, and its r²SCAN+rVV10 relaxations in our DFT code (96 atoms): 140 s on 4 vCPUs (AMD EPYC).", "one phase's search with PET-MAD, and its r²SCAN+rVV10 relaxations in our DFT code (96 atoms): 214 s on 8 vCPUs (AMD EPYC).", "one phase's r²SCAN+rVV10 relaxations in our DFT code as a clamped film, with starts and steps from PET-MAD (96 atoms): 183 s on 4 vCPUs (AMD EPYC).", "r²SCAN+rVV10 relaxations and responses to fields and strains, for 1 phase, in our DFT code (96 atoms): 674 s on 8 vCPUs (AMD EPYC).", "the phases relaxed again in r²SCAN, in our DFT code, with steps from PET-MAD (96 atoms): 92 s on 4 vCPUs (AMD EPYC).", "r²SCAN relaxations and responses to fields and strains, for 1 phase, in our DFT code (96 atoms): 405 s on 8 vCPUs (AMD EPYC).", "the phases relaxed again in PBEsol, in our DFT code, with steps from PET-MAD (96 atoms): 76 s on 4 vCPUs (AMD EPYC).", "PBEsol relaxations and responses to fields and strains, for 1 phase, in our DFT code (96 atoms): 276 s on 8 vCPUs (AMD EPYC).", "the phases relaxed again in LDA, in our DFT code, with steps from PET-MAD (96 atoms): 55 s on 4 vCPUs (AMD EPYC).", "LDA relaxations and responses to fields and strains, for 1 phase, in our DFT code (96 atoms): 230 s on 8 vCPUs (AMD EPYC).", "HSE06 single points in our DFT code, with a search for lower electronic states (96 atoms): 14 s on one H200."]}